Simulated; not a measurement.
{"material": "amorphous Al₅₅Si₄₅ oxynitride with 30% N", "nominal_atomic_percent": {"Al": 22.0, "N": 18.0, "O": 42.0, "Si": 18.0}, "how_its_cells_were_made": "The learned potential PET-MAD-S 1.6 cooled 6 melts of about 100 atoms (starting temperature 3600 to 4400 K) at 79 to 96 K/ps, with its pressure corrected to DFT's, to 45% of their starting temperature, and then to 300 K in a few ps. VASP, in r²SCAN+rVV10 without spin, then relaxed each glass's atoms and volume at 0 K. Springs kept the hot anions from pairing. So fast a quench leaves more disorder than a real glass has, and the composition may really crystallise or unmix.", "cell": "Number 4 of 6. One cell's values scatter about the glass's.", "atoms_in_the_cell": {"Al": 22, "N": 18, "O": 42, "Si": 18}, "structure": {"method": "A learned potential's quench, last relaxed in r²SCAN+rVV10 by our DFT code.", "cubic_cell_side_angstrom": 10.445, "positions_angstrom": {"Al": [[6.94, 8.62, 7.15], [2.94, 4.24, 7.86], [8.53, 6.43, 4.84], [6.47, 2.5, 4.47], [7.53, 0.82, 9.03], [4.6, 4.35, 5.33], [10.32, 7.8, 1.12], [2.12, 3.85, 2.14], [6.75, 2.1, 1.07], [3.38, 9.49, 2.6], [6.04, 5.79, 8.15], [2.31, 9.43, 10.11], [1.32, 6.97, 8.8], [9.34, 3.84, 5.64], [2.27, 5.49, 4.78], [6.27, 0.16, 3.16], [5.31, 0.92, 6.33], [5.5, 9.62, 0.38], [1.55, 2.87, 6.23], [4.94, 4.17, 2.42], [9.87, 2.48, 0.59], [5.03, 7.13, 5.62]], "N": [[5.28, 3.1, 0.98], [9.53, 0.28, 4.97], [4.08, 9.19, 9.75], [7.54, 7.04, 8.25], [3.94, 6.05, 4.48], [5.21, 8.14, 3.97], [10.33, 9.09, 2.57], [0.52, 2.75, 9.64], [4.39, 3.73, 8.8], [8.14, 2.79, 0.01], [10.34, 7.29, 7.62], [9.28, 5.01, 9.02], [2.76, 4.22, 6.02], [5.06, 5.96, 1.89], [6.51, 8.05, 0.46], [5.37, 2.83, 6.23], [7.63, 9.43, 3.49], [4.92, 6.49, 9.38]], "O": [[6.05, 1.47, 8.23], [5.4, 5.6, 6.53], [8.78, 1.15, 7.73], [0.23, 2.86, 4.85], [0.14, 3.59, 1.9], [10.01, 6.22, 1.78], [1.47, 0.14, 9.1], [9.58, 8.03, 5.02], [2.89, 9.95, 4.16], [5.16, 8.16, 7.22], [8.68, 5.46, 6.35], [7.06, 5.42, 0.11], [9.17, 8.11, 10.32], [2.81, 4.19, 0.6], [7.05, 10.33, 6.31], [1.29, 7.89, 10.34], [10.09, 0.81, 0.94], [1.63, 1.14, 5.65], [2.78, 7.49, 8.04], [2.11, 10.08, 1.37], [7.45, 9.45, 8.71], [3.11, 1.81, 10.19], [7.11, 7.63, 5.6], [0.97, 1.14, 3.09], [1.11, 6.56, 5.36], [6.89, 4.11, 8.33], [1.43, 9.1, 6.17], [1.52, 5.13, 8.63], [3.82, 0.05, 6.62], [5.57, 0.94, 4.56], [1.42, 5.09, 3.24], [9.35, 4.91, 4.09], [3.12, 7.8, 2.35], [5.87, 4.04, 3.96], [6.71, 0.52, 0.19], [2.24, 2.48, 7.82], [0.04, 3.64, 7.05], [4.95, 10.14, 2.02], [8.07, 2.44, 5.51], [7.06, 1.76, 2.79], [7.65, 6.73, 3.39], [3.45, 3.5, 3.17]], "Si": [[0.48, 7.8, 6.1], [5.62, 3.02, 7.88], [7.71, 8.12, 9.73], [5.78, 6.48, 0.45], [4.3, 6.95, 3.05], [6.85, 8.02, 3.89], [9.26, 9.34, 3.89], [9.01, 6.26, 7.84], [1.8, 1.7, 9.22], [0.21, 4.06, 8.66], [2.57, 10.17, 5.69], [7.86, 4.29, 9.74], [0.38, 1.28, 4.56], [0.61, 0.04, 1.94], [10.3, 5.01, 2.74], [8.39, 0.89, 6.2], [4.22, 7.88, 8.69], [3.97, 3.21, 10.41]]}}, "density": {"method": "The volume that VASP's r²SCAN+rVV10 gave after the learned potential's quench.", "known_error": "It was 4% from the measured density (root mean square) in 45 oxide glasses and dense films.", "g_per_cm3": 2.95}, "thermal_conductivity": {"method": "Calculated by the harmonic theory of Allen and Feldman, in r²SCAN+rVV10 without spin, by our plane-wave PAW DFT code. That relaxed the cell's atoms again at its volume, to 0.003 eV/Å, and found its force constants by perturbation theory, at 500 eV and Γ. They were interpolated to 4×4×4 wavevectors, with the long-ranged forces of the Born charges. A mode's diffusivity sums its couplings to the others by the heat flux, and we gave that sum's delta function a Gaussian's standard deviation of 1.6 meV, which is four spacings of the lower half of the modes. The modes have Bose–Einstein statistics, and the structure is frozen at every temperature. Anharmonicity, the long free paths of sound waves, any electrons' heat and a film's interfaces are left out.", "known_error": "It usually reads low, and it failed its check on films. For about 55 bulk oxide glasses at room temperature, it gave a median 0.8 of the measured value, and 0.65 to 1.1 for eight in ten. About a quarter of those were measured as diffusivities, which we multiplied by our own heat capacities. For 19 oxide and nitride films the median was 0.8 too, but that range was 0.5 to 1.6, and it predicted the changes between one laboratory's films no better than assuming none. In–Zn and In–Ga–Zn oxides read 0.45 to 0.75, and no oxide of Hf or Zr could be checked. Other temperatures are nearly unchecked, and the cold values can be much lower still, as Si₃N₄'s was at 100 K.", "cautions": ["Some of these results are doubtful; see the notes after them."], "at_300_k_w_per_m_k": 1.24, "along_x_y_and_z_at_300_k_w_per_m_k": [1.18, 1.27, 1.26], "by_temperature_w_per_m_k": {"100 K": 0.477, "150 K": 0.752, "200 K": 0.964, "250 K": 1.12, "300 K": 1.24, "400 K": 1.39, "500 K": 1.48, "600 K": 1.54}, "notes_on_the_results": {"cautions": ["In this cell, halving or doubling the Gaussian changes the value at 100 K by 12%."]}}, "dielectric_response": {"method": "Perturbation theory in r²SCAN+rVV10 by our DFT code, on a shifted 2×2×2 mesh, with the ions' part from the harmonic modes at Γ. One soft mode can dominate that part in a cell.", "known_error": "These weren't themselves checked against measurements. In 356 oxide cells both constants were a median 2% above those of a method in VASP, whose static constant erred by about 25% against measured oxides. That one was 1.6 to 1.8 times too high for five of nine films with much La or Zr, and only 0.4 to 0.6 of the four highest measured constants, those of Nb₂O₅, SrTa₂O₆, LaLuO₃ and a bismuth borate.", "electronic_dielectric_constant": 3.02, "static_dielectric_constant": 7.45, "mean_born_charges_e": {"Al": 2.78, "N": -2.18, "O": -1.86, "Si": 3.12}}, "run_times": ["r²SCAN+rVV10 relaxation, perturbation theory with a field and Allen–Feldman sums in our DFT code (100 atoms): 255 s on 16 vCPUs (AMD EPYC)."]}